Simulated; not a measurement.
{"material": "amorphous SiO₂/largely crystalline HfO₂ with an oxide layer of 75% Ti and 25% Lu", "family": "dipole layers between amorphous silica and largely crystalline hafnia", "design": {"dopant": "Ti", "codopant": "Lu", "share": 25}, "added_cations_1e14_per_cm2": {"Lu": 1.81, "Ti": 5.44}, "method": "Learned potentials made this structure. NEP89 quenched the two films, and PET-MAD relaxed them, and then, with every mass set to 25 u, melted the middle of the stack at 5000 K, held it at 3200 K for 4.5 ps, cooled it to 1400 K in 9 ps and then to 100 K, and relaxed it. r²SCAN at 500 eV (PAW, Γ point, dipole correction) then relaxed it for up to 12 steps, towards 0.12 eV/Å. Atoms tagged 0 stayed where the potentials put them, and those tagged 2 moved as one body. The undoped stacks' and crystalline oxides' values were calculated beforehand in the DFT code, with the same PAW files. A threshold shift is the vacuum step of a blank, which is the same stack with a layer of HfO₂, less this stack's.", "check_against_measurements": "This method missed its check: for six elements, differences between mean shifts were 0.32 V off, where 0.25 was allowed and predicting no change gives 0.44. That supports a large change's direction, and not its size. The other quantities are unchecked. No measured shift was compared for Lu. Measured with Ti alone, in other stacks: about +0.25 V for 1 nm of its oxide (Maeng et al., Applied Physics Letters 96, 082905, 2010).", "limits": "There is no silicon channel, gate metal or fixed charge, and the layer was put at the interface by hand. The potentials have no explicit long-range electrostatics. PET-MAD's energies favour large dipoles more than r²SCAN's do, so it probably exaggerates differences between layers. The slab's free faces can set its gap. The melt's height is fixed by an assumed volume for each oxide, which the added thickness mostly repeats.", "note": "This is one small glass. Its step scatters from glass to glass by 0.6 to 1.2 V, depending on the layer, so only the mean of many is a prediction. A state's shares are as the DFT code divides it among the atoms, and another division would give other shares.", "zero_of_the_shifts": "The blank only adds HfO₂ to HfO₂, which should shift nothing, yet its vacuum step lies 0.26 ± 0.05 V from that of the stack with no layer, for an unknown cause. So the zero of these shifts is unsure by about that much, and those from the blank were mostly more negative than the measured ones. This layer's mean shift is negative from the blank and positive from the stack with no layer, so the calculation doesn't show which way it moves a threshold.", "threshold_shift_of_all_cells_V": {"mean": -0.099, "standard_error": 0.064, "cells": 126, "mean_from_the_stack_with_no_layer": 0.167}, "r2SCAN": {"vacuum_step_hafnia_less_silica_eV": -1.918, "slab_gap_eV": 2.858, "highest_filled_state_shares": {"O": 0.9, "Si": 0.03, "Hf": 0.0, "Ti": 0.03, "Lu": 0.04}, "lowest_empty_state_shares": {"O": 0.24, "Si": 0.0, "Hf": 0.02, "Ti": 0.72, "Lu": 0.01}, "threshold_shift_V": 0.393, "largest_force_left_eV_per_angstrom": 0.099, "dopants": {"Lu": {"effective_coordination_number": 5.1, "oxygen_bond_angstrom": 2.22, "share_of_its_oxygens_on_Si": 0.5, "share_of_its_oxygens_on_Hf": 0.5}, "Ti": {"effective_coordination_number": 4.19, "oxygen_bond_angstrom": 1.856, "share_of_its_oxygens_on_Si": 0.4, "share_of_its_oxygens_on_Hf": 0.4}}, "Si_O_Si_bridges": 42, "oxygens_on_one_Si": 12, "O_O_bonds": 0}, "structure_from_the_learned_potentials": {"cell_angstrom": [10.5, 10.5, 29.0], "elements": "O Si Si O O O Si O O O O Si O Si Si O Si Si O O O Si Si O O O O O O O O O Si O O O Si Si O O O Si O O O O Si O Si O Si O O O O Si O O Si Si O O Si Si O O Si O Si O O O Hf O O Hf O O Hf O O O Hf Hf Hf O O Hf O O Hf O O Hf O O O Hf O O O O O O Hf Hf O O O O O O O O O O O Hf Hf O O O O O O Hf Hf O O Hf O O Hf Hf Hf O O O O Hf O Hf Hf Hf O O Ti O Ti O Ti O Ti O O O Ti O O O Lu Ti O O O Lu O", "tags": "11011110011110101111101110110111100101000000001100000110011111001001000012212211222112212211122211111112211121121222122111212212221122222111122111111111111111111111111", "positions_angstrom": [[1.394, 2.579, 9.872], [1.756, 8.066, 9.481], [0.545, 3.571, 8.903], [4.78, 8.26, 12.564], [0.036, 4.697, 9.938], [9.628, 1.55, 10.407], [4.976, 4.129, 13.211], [4.433, 6.752, 5.316], [5.133, 9.379, 5.812], [5.53, 9.588, 10.365], [4.809, 5.442, 9.51], [10.174, 6.152, 10.514], [7.185, 9.13, 12.439], [8.955, 9.348, 6.953], [3.905, 8.55, 13.894], [5.259, 4.156, 5.372], [2.967, 5.801, 15.03], [8.762, 9.569, 12.459], [3.061, 7.198, 14.28], [7.255, 3.719, 19.183], [7.646, 5.695, 12.496], [8.358, 6.497, 8.206], [2.503, 9.989, 11.809], [5.184, 5.353, 12.201], [6.077, 1.246, 12.702], [4.256, 7.725, 7.754], [8.773, 6.501, 9.766], [10.306, 5.885, 12.103], [6.817, 6.023, 8.13], [1.143, 2.619, 13.124], [1.587, 4.965, 14.99], [3.603, 0.624, 11.746], [5.889, 0.416, 9.506], [9.848, 2.943, 7.929], [9.446, 10.3, 8.167], [2.642, 9.408, 13.314], [4.066, 5.213, 5.75], [4.837, 1.633, 11.788], [5.896, 3.523, 7.783], [5.955, 1.586, 5.857], [10.474, 4.151, 5.64], [6.244, 3.152, 6.237], [1.408, 8.662, 7.99], [2.59, 8.597, 5.749], [10.284, 9.016, 6.027], [8.441, 7.936, 7.527], [6.501, 5.691, 11.342], [9.149, 9.534, 10.836], [6.064, 0.06, 6.471], [7.864, 3.404, 6.05], [1.165, 8.214, 6.457], [2.559, 4.74, 5.303], [1.379, 4.453, 7.806], [7.461, 0.624, 9.49], [4.194, 3.007, 12.383], [1.242, 4.994, 6.254], [0.971, 6.608, 6.286], [2.564, 6.666, 9.363], [5.986, 8.582, 11.542], [8.99, 0.218, 9.712], [5.237, 1.725, 10.202], [6.907, 4.5, 10.267], [9.262, 3.897, 6.714], [3.867, 6.323, 8.543], [2.568, 9.035, 10.486], [5.434, 0.229, 7.97], [4.122, 8.143, 6.156], [0.46, 7.523, 10.235], [6.134, 4.733, 8.844], [9.126, 5.378, 7.356], [7.634, 10.082, 6.314], [3.843, 5.244, 7.349], [3.465, 2.385, 17.747], [5.395, 7.598, 21.881], [5.394, 10.322, 21.687], [0.161, 2.443, 18.285], [8.894, 7.598, 21.879], [7.146, 5.112, 23.642], [0.267, 7.517, 18.228], [3.739, 3.618, 19.557], [8.897, 10.321, 21.688], [0.144, 2.671, 23.692], [8.895, 3.819, 23.269], [8.925, 5.054, 19.543], [6.898, 2.062, 17.724], [3.644, 5.113, 23.642], [8.893, 2.348, 21.879], [3.617, 7.136, 18.169], [3.644, 7.921, 23.694], [7.144, 2.67, 23.697], [8.704, 10.38, 19.518], [0.087, 1.031, 20.008], [8.977, 0.563, 13.017], [8.896, 9.068, 23.271], [0.145, 7.92, 23.694], [0.146, 10.363, 23.644], [1.772, 6.172, 18.059], [1.875, 4.801, 19.58], [5.004, 8.548, 18.586], [7.047, 1.099, 19.982], [9.041, 5.978, 15.168], [7.106, 6.155, 20.074], [2.22, 8.62, 18.475], [0.144, 5.113, 23.642], [1.895, 3.818, 23.268], [7.0, 7.654, 18.454], [3.652, 6.199, 19.946], [2.937, 2.438, 15.767], [7.144, 10.361, 23.644], [5.632, 6.071, 18.04], [3.769, 6.063, 16.426], [8.896, 5.072, 21.684], [1.837, 3.588, 17.961], [1.896, 10.321, 21.687], [5.395, 5.072, 21.686], [5.395, 2.347, 21.882], [7.277, 8.936, 20.033], [5.395, 3.819, 23.269], [7.144, 6.483, 22.168], [4.082, 4.752, 14.436], [7.991, 9.704, 15.084], [0.186, 6.266, 20.031], [1.895, 2.347, 21.879], [5.238, 3.508, 17.442], [3.645, 2.671, 23.695], [3.644, 1.232, 22.17], [5.508, 4.687, 19.535], [7.145, 7.92, 23.696], [1.894, 5.072, 21.686], [1.895, 9.068, 23.27], [0.115, 3.697, 19.9], [10.22, 8.211, 16.404], [0.144, 6.482, 22.168], [5.396, 9.069, 23.271], [0.143, 1.232, 22.169], [1.894, 7.599, 21.878], [3.645, 10.362, 23.645], [3.6, 0.484, 20.06], [1.799, 1.076, 18.051], [1.741, 10.265, 19.546], [9.666, 4.338, 17.735], [7.144, 1.233, 22.17], [3.644, 6.483, 22.168], [5.502, 10.243, 19.577], [10.33, 9.144, 19.293], [9.099, 3.691, 13.996], [9.248, 4.181, 15.942], [6.622, 1.132, 15.904], [0.602, 1.88, 11.425], [6.372, 7.198, 10.796], [1.508, 3.057, 14.851], [5.098, 1.091, 18.102], [8.876, 8.051, 15.254], [9.384, 8.352, 13.457], [1.064, 0.201, 11.67], [0.059, 2.732, 16.005], [6.498, 9.7, 16.003], [7.608, 3.603, 16.346], [6.247, 3.724, 14.111], [4.85, 9.133, 15.096], [5.767, 4.924, 16.022], [9.128, 5.394, 13.362], [8.84, 6.761, 18.319], [7.172, 9.858, 17.845], [8.86, 1.442, 18.068], [7.555, 1.807, 14.013], [7.126, 7.736, 16.33]]}, "structure_after_r2SCAN": {"cell_angstrom": [10.5, 10.5, 29.0], "elements": "O Si Si O O O Si O O O O Si O Si Si O Si Si O O O Si Si O O O O O O O O O Si O O O Si Si O O O Si O O O O Si O Si O Si O O O O Si O O Si Si O O Si Si O O Si O Si O O O Hf O O Hf O O Hf O O O Hf Hf Hf O O Hf O O Hf O O Hf O O O Hf O O O O O O Hf Hf O O O O O O O O O O O Hf Hf O O O O O O Hf Hf O O Hf O O Hf Hf Hf O O O O Hf O Hf Hf Hf O O Ti O Ti O Ti O Ti O O O Ti O O O Lu Ti O O O Lu O", "tags": "11011110011110101111101110110111100101000000001100000110011111001001000012212211222112212211122211111112211121121222122111212212221122222111122111111111111111111111111", "positions_angstrom": [[1.412, 2.533, 9.778], [1.714, 8.03, 9.462], [0.545, 3.571, 8.903], [4.522, 8.23, 12.443], [0.042, 4.674, 9.969], [9.595, 1.572, 10.34], [4.557, 4.241, 12.964], [4.433, 6.752, 5.316], [5.133, 9.379, 5.812], [5.336, 9.731, 10.374], [4.798, 5.428, 9.505], [10.117, 6.125, 10.521], [6.911, 9.117, 12.42], [8.955, 9.348, 6.953], [3.585, 8.52, 13.722], [5.259, 4.156, 5.372], [2.45, 5.835, 14.728], [8.467, 9.62, 12.388], [2.592, 7.224, 13.947], [6.648, 3.675, 18.982], [7.354, 5.907, 12.459], [8.358, 6.497, 8.206], [2.214, 10.044, 11.685], [4.911, 5.518, 12.086], [5.444, 1.199, 12.646], [4.256, 7.725, 7.754], [8.726, 6.476, 9.771], [10.118, 5.882, 12.114], [6.817, 6.023, 8.13], [0.832, 2.582, 13.011], [1.079, 4.984, 14.744], [2.986, 0.934, 11.42], [5.802, 0.506, 9.496], [9.848, 2.943, 7.929], [9.446, 10.3, 8.167], [2.523, 9.615, 13.199], [4.066, 5.213, 5.75], [4.389, 1.734, 11.58], [5.896, 3.523, 7.783], [5.955, 1.586, 5.857], [10.474, 4.151, 5.64], [6.244, 3.152, 6.237], [1.408, 8.662, 7.99], [2.59, 8.597, 5.749], [10.284, 9.016, 6.027], [8.441, 7.936, 7.527], [6.262, 5.8, 11.25], [8.886, 9.548, 10.78], [6.064, 0.06, 6.471], [7.864, 3.404, 6.05], [1.165, 8.214, 6.457], [2.559, 4.74, 5.303], [1.379, 4.453, 7.806], [7.375, 0.758, 9.498], [3.832, 3.192, 12.019], [1.242, 4.994, 6.254], [0.971, 6.608, 6.286], [2.565, 6.658, 9.368], [5.742, 8.625, 11.465], [8.891, 0.256, 9.675], [5.041, 1.801, 10.088], [6.833, 4.54, 10.315], [9.262, 3.897, 6.714], [3.867, 6.323, 8.543], [2.484, 9.044, 10.448], [5.434, 0.229, 7.97], [4.122, 8.143, 6.156], [0.425, 7.48, 10.225], [6.134, 4.733, 8.844], [9.126, 5.378, 7.356], [7.634, 10.082, 6.314], [3.843, 5.244, 7.349], [2.875, 2.303, 17.635], [4.754, 7.525, 21.658], [4.752, 10.248, 21.465], [-0.446, 2.379, 18.084], [8.253, 7.524, 21.657], [6.505, 5.038, 23.42], [-0.318, 7.458, 18.072], [3.123, 3.552, 19.381], [8.256, 10.248, 21.465], [-0.497, 2.598, 23.47], [8.253, 3.745, 23.046], [8.301, 4.987, 19.335], [6.308, 2.029, 17.528], [3.002, 5.039, 23.42], [8.251, 2.274, 21.657], [3.013, 7.092, 17.939], [3.002, 7.847, 23.472], [6.503, 2.597, 23.475], [8.09, 10.322, 19.302], [-0.537, 0.978, 19.796], [8.527, 0.628, 12.919], [8.255, 8.994, 23.048], [-0.496, 7.847, 23.471], [-0.496, 10.289, 23.422], [1.178, 6.105, 17.837], [1.251, 4.742, 19.365], [4.405, 8.491, 18.369], [6.428, 1.037, 19.769], [8.64, 5.935, 15.051], [6.462, 6.1, 19.855], [1.619, 8.548, 18.323], [-0.498, 5.039, 23.42], [1.254, 3.744, 23.046], [6.404, 7.591, 18.225], [3.058, 6.134, 19.712], [2.434, 2.445, 15.636], [6.503, 10.287, 23.422], [5.035, 6.027, 17.796], [3.192, 6.103, 16.15], [8.255, 4.998, 21.462], [1.234, 3.518, 17.778], [1.254, 10.247, 21.465], [4.754, 4.999, 21.464], [4.754, 2.274, 21.659], [6.653, 8.876, 19.816], [4.754, 3.745, 23.047], [6.503, 6.41, 21.946], [3.57, 4.773, 14.163], [7.617, 9.72, 14.997], [-0.416, 6.195, 19.828], [1.254, 2.273, 21.657], [4.627, 3.475, 17.284], [3.003, 2.598, 23.473], [3.003, 1.158, 21.948], [4.885, 4.646, 19.308], [6.504, 7.846, 23.474], [1.252, 4.998, 21.463], [1.254, 8.994, 23.047], [-0.509, 3.632, 19.704], [9.743, 8.195, 16.271], [-0.498, 6.409, 21.946], [4.754, 8.995, 23.048], [-0.498, 1.159, 21.947], [1.253, 7.525, 21.655], [3.003, 10.288, 23.423], [2.972, 0.48, 19.813], [1.175, 1.006, 17.827], [1.109, 10.213, 19.328], [9.067, 4.282, 17.559], [6.502, 1.159, 21.948], [3.003, 6.41, 21.946], [4.885, 10.178, 19.355], [9.72, 9.095, 19.111], [8.631, 3.678, 13.817], [8.688, 4.124, 15.768], [6.107, 1.101, 15.708], [0.614, 1.804, 11.298], [6.166, 7.296, 10.646], [1.02, 3.067, 14.736], [4.525, 1.023, 17.873], [8.443, 8.047, 15.085], [9.122, 8.436, 13.386], [0.688, 0.029, 11.622], [-0.487, 2.709, 15.831], [6.067, 9.667, 15.819], [7.022, 3.568, 16.156], [5.764, 3.752, 13.903], [4.442, 9.003, 15.009], [5.179, 4.859, 15.826], [8.817, 5.393, 13.254], [8.248, 6.704, 18.149], [6.605, 9.807, 17.659], [8.252, 1.39, 17.859], [7.033, 1.826, 13.836], [6.68, 7.701, 16.128]]}, "run_times": ["melt and quench of 2 cells with the learned potential PET-MAD, 64 runs (167 atoms): 2,076 to 5,847 s each on 4 vCPUs (AMD EPYC, Intel Xeon).", "r²SCAN relaxation, 128 runs (167 atoms): 122 to 1,165 s each on 16 vCPUs (AMD EPYC, Intel Xeon).", "HSE06 single point, 4 runs (167 atoms): 754 to 1,381 s each on 16 vCPUs (Intel Xeon)."]}